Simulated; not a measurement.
{"formula": "GdTbO2Se", "space_group": "P3m1", "property": "magnetic ground state among collinear orders", "method": {"name": "r²SCAN", "program": "our DFT code", "known_error": "On compounds whose moments are Gd's in our tests, it told rightly whether a magnet has a net moment or is an antiferromagnet in 74 of 88, and gave a net moment to 14 of the 68 antiferromagnets. Its competing phases and elements may have used any of our builds. Put on one zero, their energies agreed within 0.13 meV per atom in nine of ten, but about one magnetic run in fifty ended in another state."}, "notes": ["The moments are spins alone, and a site's is that within a sphere whose radius is about 0.4 of its atom's shortest bond.", "Tb is calculated as trivalent, with its 4f electrons held in the core, so their moment and levels are left out. Its PAW file is pslibrary's, regenerated with an added f projector that was set by agreement with VASP.", "Tb's filled 4f level can really lie above the anions' bands, and narrow the gap greatly.", "The gap in r²SCAN is usually too narrow, unless a real 4f level lies inside it.", "The nearest spins form triangles, whose three spins can't all be opposed. So a non-collinear order, which this search leaves out, may be lower."], "caution": "Some of these results are doubtful; see the notes after them.", "structure": {"cell": {"a": 3.87, "c": 6.849}, "sites": [["Gd", "1a", 0, 0, 0], ["Tb", "1b", "1/3", "2/3", 0.4194], ["O", "1a", 0, 0, 0.3371], ["O", "1b", "1/3", "2/3", 0.0868], ["Se", "1c", "2/3", "1/3", 0.7082]], "relaxed_in": "r²SCAN", "starting_structure": "a calculated one from the Open Quantum Materials Database"}, "values": {"magnetic_order_without_the_4f_moments_of_Tb": "antiferromagnetic", "kind_of_order_is_decided_in_this_method": true, "net_moment_without_the_4f_moments_of_Tb_μB_per_formula_unit": 0.0, "site_moments_without_the_4f_moments_of_Tb_μB": {"Gd": [6.86, -6.86]}, "list_of_orders": [{"order": "the ground state's order (spins opposed in 2/3 of the Gd–Gd pairs at 3.87 Å, 1/3 at 6.70 Å and none at 6.85 Å)", "energy_meV_per_magnetic_atom": -2.5}, {"order": "spins opposed in 2/3 of the Gd–Gd pairs at 3.87 Å, 2/3 at 6.70 Å and none at 6.85 Å", "energy_meV_per_magnetic_atom": -2.5}, {"order": "spins opposed in 2/3 of the Gd–Gd pairs at 3.87 Å, 1/3 at 6.70 Å and all at 6.85 Å", "energy_meV_per_magnetic_atom": -2.5}, {"order": "spins opposed in 2/3 of the Gd–Gd pairs at 3.87 Å, 2/3 at 6.70 Å and all at 6.85 Å", "energy_meV_per_magnetic_atom": -2.5}, {"order": "parallel spins", "energy_meV_per_magnetic_atom": 0}]}, "ground_state": {"method": "r²SCAN", "program": "our DFT code", "energy_above_hull_meV_per_atom": 1}, "notes_on_the_results": {"notes": ["By their coarse meshes of k-points, the list's energies can be several meV off.", "Spins are opposed in 2/3 of the Gd–Gd pairs at 3.87 Å. The spins form (110) layers 1.9 Å apart, two up and two down.", "This is the lowest state found from six collinear starts. The list's distances and energies, per Gd, are from rougher runs with fewer k-points, on the structure relaxed from parallel spins. With the full k-points, and relaxed only where that promised a gain, this state lies 2.5 meV per Gd below parallel spins. Relaxing this order promised next to no gain, so its structure is the one to which the parallel start relaxed. The list leaves out further states, from 0.0 up."]}}